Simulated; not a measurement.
{"formula": "Dy2Ir3Ge5", "space_group": "Ibam", "property": "relaxed structure and formation energy", "method": {"name": "r²SCAN", "program": "our DFT code", "known_error": "On compounds of trivalent lanthanides with 4f in the core in our tests, it missed measured volumes by 1.5% and five formation enthalpies by 0.1 eV per atom on average. Its competing phases and elements may have used any of our builds. Put on one zero, their energies agreed within 0.13 meV per atom in nine of ten, but about one magnetic run in fifty ended in another state."}, "notes": ["A learned potential took the relaxation's first steps, and DFT finished it. No distortion of lower symmetry was looked for, except any that an order of spins or orbitals brings, so the crystal may be unstable against one.", "The values with spin–orbit coupling rest on a further run, with no atom moved. All the others leave it out. The coupling's change in the states at the Fermi level is from a coarse mesh of k-points, which in our tests left it up to 0.06 per eV per atom off.", "The hull is built from a list of measured and predicted phases of these elements, in the same method. Most of those were relaxed by a learned potential and then loosely by DFT, which in a few left the potential's cell as it was.", "The states at the Fermi level are averaged over about 0.1 eV.", "A label such as Ir1 counts that element's sites, in the structure's order.", "The formation energy is relative to hcp Dy (taken without spin, though weak 5d moments would lower that metal by about 20 meV per atom in r²SCAN with 4f frozen), fcc Ir and diamond Ge.", "Our list of phases has no other structure of this formula, so none was compared.", "Dy is calculated as trivalent, with its 4f electrons held in the core, so their moment and levels are left out. Its PAW file is pslibrary's, regenerated with an added f projector that was set by agreement with VASP.", "Holding 4f in the core leaves false steps in formation energy from one lanthanide to the next. The energy above the hull mostly cancels these steps. A frozen 4f shell overstates the lanthanides' contraction.", "Its values with spin–orbit coupling are our DFT code's without it, plus the changes that VASP finds in r²SCAN, since our DFT code can't add it with our PAW files that hold 4f electrons in the core."], "values": {"formation_energy_eV_per_atom": -0.785, "energy_above_hull_meV_per_atom": 3, "band_gap_eV": 0.0, "states_at_fermi_level_per_eV_per_atom": 0.34, "unenhanced_sommerfeld_coefficient_mJ_per_K2_per_mol_of_atoms": 0.79, "density_g_per_cm3": 11.76, "volume_Å3_per_atom": 17.86, "magnetic_order_without_4f_moments": "none", "formation_energy_with_spin_orbit_eV_per_atom": -0.778, "band_gap_with_spin_orbit_eV": 0.0, "states_at_fermi_level_with_spin_orbit_per_eV_per_atom": 0.33, "dimensions_of_bonding": 3, "is_polar": false, "nearest_neighbours_Å": {"Ir–Ge": 2.37, "Dy–Ge": 2.95}, "neighbours": {"Dy": "10 Ge at 2.95 to 3.35 Å and 3 Ir (1 at 3.10 and 2 at 3.21 Å)", "Ir1": "6 Ge (4 at 2.51 and 2 at 2.61 Å) and 2 Ir at 2.99 Å", "Ir2": "5 Ge (1 at 2.37, 2 at 2.45 and 2 at 2.51 Å) and 3 Dy (1 at 3.10 and 2 at 3.21 Å)", "Ge1": "4 Ir at 2.51 Å, 2 Ge at 2.99 Å and 4 Dy at 3.16 Å", "Ge2": "3 Ir (2 at 2.45 and 1 at 2.61 Å), 2 Ge at 2.67 Å and 4 Dy (2 at 3.21 and 2 at 3.35 Å) [3 more Ge at 2.99 to 3.23 Å]", "Ge3": "3 Ir (1 at 2.37 and 2 at 2.51 Å), 2 Ge at 2.67 Å and 4 Dy (1 at 2.95, 1 at 3.20 and 2 at 3.24 Å)"}, "lowest_mixture_of_other_formulas": [{"formula": "DyIrGe2", "space_group": "Immm", "share_of_atoms": 0.442, "formation_energy_eV_per_atom": -0.883, "structure_is_from": "the Materials Project"}, {"formula": "DyIr3Ge7", "space_group": "R-3c", "share_of_atoms": 0.289, "formation_energy_eV_per_atom": -0.482, "structure_is_from": "Alexandria"}, {"formula": "Dy4Ir7Ge6", "space_group": "Im-3m", "share_of_atoms": 0.268, "formation_energy_eV_per_atom": -0.964, "structure_is_from": "the Materials Project"}], "energy_above_that_mixture_meV_per_atom": 3}, "structure": {"cell": {"a": 10.201, "b": 11.693, "c": 5.989}, "sites": [["Dy", "8j", 0.225, 0.3659, 0], ["Ir", "4a", 0, 0, 0.25], ["Ir", "8j", 0.1119, 0.6422, 0], ["Ge", "4b", 0.5, 0, 0.25], ["Ge", "8g", 0, 0.2236, 0.25], ["Ge", "8j", 0.1615, 0.0983, 0]], "relaxed_in": "r²SCAN", "before_relaxation": {"source": "a calculated one from the Materials Project", "space_group": "Ibam", "cell": {"a": 10.278, "b": 11.828, "c": 6.032}, "sites": [["Dy", "8j", 0.2264, 0.3655, 0], ["Ir", "4a", 0, 0, 0.25], ["Ir", "8j", 0.1111, 0.6421, 0], ["Ge", "4b", 0.5, 0, 0.25], ["Ge", "8g", 0, 0.2235, 0.25], ["Ge", "8j", 0.1621, 0.0982, 0]]}}, "measured": ["The measured magnetic order is antiferromagnetic, down to 1.8 K, by magnetic susceptibility, on a polycrystal (Singh and Ramakrishnan, arXiv:cond-mat/0311441, 2003). The calculation holds the 4f electrons of Dy in the core, and so leaves out their moments.", "The measured Néel temperature is 7 K, by magnetic susceptibility, on a polycrystal (Singh and Ramakrishnan, arXiv:cond-mat/0311441, 2003). The calculation holds the 4f electrons of Dy in the core, and so leaves out their moments.", "A real order can be non-collinear, or repeat over a longer distance than any of the few arrangements that are calculated."], "notes_on_the_results": {"notes": ["The relaxed crystal is itself among the listed phases, one from the Materials Project, and the Materials Project or the COD lists a sample in its space group.", "No lower state came from starting with parallel or opposed spins."]}, "run_times": {"relaxation_and_ground_state": ["The learned potential PET-OMat, first guess at the structure, which DFT may not use (20 atoms): 7 s on 4 vCPUs (Intel Xeon).", "Our DFT code, r²SCAN single point, 2 runs (20 atoms): 19 s (96 k-points, light settings) and 34 s (32 k-points, spin-polarised) on 4 vCPUs (AMD EPYC).", "Our DFT code, r²SCAN single point, 10 runs: from 10 s (20 atoms, 144 k-points, light settings) to 71 s (40 atoms, 72 k-points, spin-polarised, light settings) on 16 vCPUs (AMD EPYC), summing to 4.2 min.", "Our DFT code, r²SCAN relaxation (20 atoms, 144 k-points, 5 steps): 18 s on 16 vCPUs (AMD EPYC).", "Our DFT code, r²SCAN single point with band energies (20 atoms, 144 k-points, bands at 122 k-points): 38 s on 16 vCPUs (AMD EPYC)."]}}